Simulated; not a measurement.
{"formula": "NaSrFeF6", "space_group": "P2_12_12_1", "property": "magnetic ordering temperature, exchange couplings and magnons", "method": {"name": "r²SCAN+U (U = 2.5 eV on Fe) fit to collinear orders' energies, with a classical Monte Carlo", "program": "The DFT code and UppASD 6.0.2", "known_error": "On oxides and fluorides with a U it was mostly too low, and came within a quarter of the measured ordering temperature for 7 of 9 in our first test but only 1 of 11 in a second, where it gave 0.1 to 2 times the measured one, and it was far too high for a ferromagnetic iodide."}, "notes": ["These values belong to the calculated collinear order, which may well not be the real one, and another order would have others.", "The couplings are from the energies of collinear orders, with the relaxed crystal held. 14 runs were made, in cells of up to 72 atoms. The k-meshes have 12 to 24 points.", "The model leaves out anisotropy, which can hold a collinear order against a small gain.", "The Curie–Weiss temperature is much rougher than an ordering temperature, and can have the wrong sign where couplings compete.", "A coupling's neighbours are the number of such pairs that an atom of its first site has, on average.", "With the same couplings, quantum spins S would have mean-field and Curie–Weiss temperatures (S + 1)/S times as large as these classical ones.", "With a U the couplings and magnons may still be too strong. Classical spins order too low, which can hide that in the temperature.", "The remaining notes are on the crystal's structure and ground state.", "In our tests on five chlorides and bromides, the gap in r²SCAN with a U was up to 1.5 eV too narrow. We have tested no fluoride, whose gap may be several eV too narrow.", "r²SCAN+U can choose the wrong magnetic order, or give one to a crystal that really has none."], "caution": "Some of these results are doubtful; see the notes after them.", "values": {"curie_temperature_K": null, "mean_field_temperature_K": null, "curie_weiss_temperature_K": 0.004, "model_keeps_the_order": false, "magnon_bandwidth_meV": null, "mean_spins_with_what_they_induce_μB": {"Fe": 5.0}, "chief_couplings": [{"pair": "Fe–Fe", "distance_Å": 5.33, "neighbours": 2, "J_meV": 0.0}, {"pair": "Fe–Fe", "distance_Å": 5.41, "neighbours": 2, "J_meV": -0.03}, {"pair": "Fe–Fe", "distance_Å": 5.63, "neighbours": 2, "J_meV": 0.06}, {"pair": "Fe–Fe", "distance_Å": 5.93, "neighbours": 2, "J_meV": 0.01}, {"pair": "Fe–Fe", "distance_Å": 5.98, "neighbours": 2, "J_meV": 0.01}, {"pair": "Fe–Fe", "distance_Å": 6.05, "neighbours": 2, "J_meV": -0.03}, {"pair": "Fe–Fe", "distance_Å": 7.26, "neighbours": 2, "J_meV": 0.0}]}, "structure": {"cell": {"a": 5.409, "b": 9.281, "c": 10.318}, "sites": [["Na", "4a", 0.0429, 0.1475, 0.0865], ["Sr", "4a", 0.005, 0.6863, 0.8206], ["Fe", "4a", 0.0424, 0.5016, 0.1249], ["F", "4a", 0.1415, 0.995, 0.5349], ["F", "4a", 0.1474, 0.8378, 0.3146], ["F", "4a", 0.2055, 0.1218, 0.2946], ["F", "4a", 0.2055, 0.6449, 0.5865], ["F", "4a", 0.2226, 0.6602, 0.0433], ["F", "4a", 0.2319, 0.5283, 0.2833]], "relaxed_in": "r²SCAN+U (U = 2.5 eV on Fe)", "starting_structure": "a measured one from the Crystallography Open Database"}, "ground_state": {"method": "r²SCAN+U", "program": "dft", "energy_above_hull_meV_per_atom": 1, "magnetic_order": "ferromagnetic", "kind_of_order_is_decided_in_this_method": false}, "notes_on_the_results": {"notes": ["They are fitted to E = −Σ J e·e over pairs of unit vectors, so a positive J favours parallel spins. There are 7 couplings, out to 7.3 Å, which take in those of longer bonds. The fit misses the energies by 0.00 meV per spin, where those energies span 0.19 meV per spin. One of the orders lies 0.12 meV per spin below the calculated order.", "All of one atom's couplings add up to: Fe 0.00 meV.", "Cooled in UppASD, the model ends in a spiral or canted state, 0.12 meV per spin below this order. That gain is 99.6% of the cooled state's energy. In that state the Fe–Fe pairs at 5.41 Å that are parallel in this order have a mean cosine of −1.00, and the Fe–Fe pairs at 6.05 Å that are parallel in this order have a mean cosine of −1.00.", "In a classical Monte Carlo (UppASD) the cooled state orders at 0.31 K, against 0.91 K in mean field. Since that state isn't the collinear order that was calculated, neither of its temperatures is given as a value. In two directions or three the order has next to no stiffness against a slow twist, since its couplings are weak there, or cancel. The Monte Carlo's figure then rests on what little holds the order together, and on the shape of the sample that was simulated, so it isn't given as a value. Whether and where the real crystal orders would also depend on quantum fluctuations and on the anisotropy, which is left out.", "The remaining notes are on the crystal's structure and ground state.", "The magnetic order is undecided, since the lowest states are too close to rank with confidence.", "The gap depends on the order: in r²SCAN+U and on the same k-points, another state, with opposed spins and no net moment, has a gap that is 0.06 eV wider."]}, "run_times": {"this_property": ["r²SCAN+U single point, 14 runs (spin-polarised): from 21 s (36 atoms, 24 k-points) to 58 s (72 atoms, 12 k-points) on 16 vCPUs (AMD EPYC), summing to 7.6 min.", "UppASD, classical Heisenberg Monte Carlo temperature scan with the model's ground state (4 spins and 28 couplings per cell, supercells of some thousands of spins): 28 s on 16 vCPUs (AMD EPYC).", "Together these used 2.2 vCPU-hours."]}}